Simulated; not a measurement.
{"formula": "NaTl2", "space_group": "I4/mmm", "property": "Bader charges", "method": {"name": "r²SCAN, with Bader's analysis of the density", "program": "our DFT code", "known_error": "In our tests on over 100 crystals, our DFT code's and VASP's mean charges of an element differed by 0.01 e in the median, and by about 0.3 e at most, in perchlorates, where our DFT code's match a calculation with all the electrons."}, "notes": ["A Bader charge is not an oxidation state: in a salt it's usually smaller, and in an alloy it also counts how the atoms share the space.", "Our own script averages the atoms' charges, and gives any maximum of the density on a bond between two like atoms of a non-metal or metalloid to those atoms.", "Electrons between the atoms, as in an electride, count as an atom's unless the density has a maximum there.", "The values leave out spin–orbit coupling."], "values": {"mean_charges_e": {"Na": 0.78, "Tl": -0.39}, "mean_basin_volumes_Å3": {"Na": 10.7, "Tl": 36.6}}, "structure": {"cell": {"a": 3.61, "c": 12.874}, "sites": [["Na", "2a", 0, 0, 0], ["Tl", "4e", 0, 0, 0.3325]], "relaxed_in": "r²SCAN", "starting_structure": "a calculated one from the Open Quantum Materials Database"}, "ground_state": {"method": "r²SCAN", "program": "our DFT code", "energy_above_hull_meV_per_atom": 0, "magnetic_order": "none"}, "run_times": {"this_property": ["Our DFT code, r²SCAN single point with Bader charges (3 atoms, 2,700 k-points): 15 s on 4 vCPUs (Intel Xeon)."]}}